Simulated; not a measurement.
{"what": "The passage of one Ru atom through monolayer 1T-TiS₂ with no defect.", "series": ["Metals through monolayer 1T-TiS₂ with no defect (the metal changes)", "Ru through openings in monolayer 1T-TiS₂ (the opening changes)", "Ru through sheets with no defect (the sheet changes)"], "method": "Plane-wave PAW DFT in our DFT code, with a smooth cutoff about 450 eV, Gaussian smearing of 0.05 eV, a dipole correction and a search for lower electronic states at each minimum and top. Structures, and every value that names no other method, are from r²SCAN+rVV10 on a shifted 2×2 k-mesh, at its own lattice constant. The values of HSE06+rVV10, rev-vdW-DF2, RPBE are single points at those structures, and not their own minima or saddles. HSE06's rVV10 has our DFT code's own fitted damping. RPBE has no dispersion. Each value under energies includes the change that r²SCAN+rVV10 gave on a shifted 4×4 k-mesh. The periodic cell is neutral, with one guest, and the sheet free-standing, with no substrate, metal film or field. Energies are static, with no zero-point or thermal terms, and with collinear spin and no spin–orbit coupling.", "search": "The learned potential PET-MAD-S 1.6 proposed the structures: it dropped the atom on up to ten spots of each face (or of one, where they're alike) and put it at 16 random places in the sheet, all within 2.3 Å of the cell's middle, and relaxed 9 ways through, of which 3 had their minima relaxed in DFT. The minima and tops given here were then relaxed in r²SCAN+rVV10, with every atom free and the cell fixed, the tops by a climbing elastic band. The atom was also dropped on any of the usual sites that those lacked in r²SCAN+rVV10 itself. The path is the lowest over all those hops, which may be joined through copies by symmetry. Hops that looked far lower than the highest weren't climbed. No path was tried on which the atom stays behind in place of one of the sheet's, so a lower route may exist.", "lab_check": "The barriers are unchecked, as we found no measured one for a metal's passage through a known opening. Against related measurements, mostly on supported sheets or bulk crystals, r²SCAN+rVV10 missed two of our marks. Taking a top under the free atom's energy plus 0.3 eV as passable, it gave 4 of 5 reported outcomes (3 of them inferred with DFT's help), but not the only one that was blocked, Au at bilayer silica. For K on graphene it gave a binding 46% (0.46 eV) stronger, and a height just over 7% lower, than those on graphite, against marks of 25% and 7%. It met our marks on 6 bond lengths in graphene's holes (1.2% off on average; 4 are EXAFS fits of N-doped carbon powders) and on adatoms' sites and magnetism (5 of 6 right, but not Co's site).", "known_errors": "The search can miss a lower path or minimum. A second one, with other random starts and twice the effort, moved 5 of 58 random cases' barriers by over 0.1 eV: one down by 0.4 eV (53%), and four up by 8 to 14%. Another learned potential led DFT to a barrier over 0.1 eV lower in 2 of 27 (by 4 to 5%), and to such a deeper minimum in 1 of 28 (by 7% of its binding). Cells about twice as large moved 10 barriers by 0.05 eV on average (1.5% of their mean, but 45% of the smallest), and their binding energies by up to 7%, though the cases that depend most on the k-mesh weren't among them. In 4 cases VASP, on the same structures, differed by up to 0.02 eV in the barrier (at most 8%) and up to 0.13 eV in the binding energy (29% of that one).", "definitions": "A minimum counts if the guest has pulled none of the sheet's atoms from its place, or else only where no other was found. A landing is the lowest such one that an atom dropped from that side relaxed into, which can lie within the sheet, or at which the proposed paths stopped at over 1.9 Å from the middle on that side, if the way from there has the same top. A barrier is the path's top over that landing, so it leaves out the energy to get away again afterwards. The binding energy is the free atom's and the empty sheet's, less that of the deepest minimum that counts, which needn't lie on the path. A height is over the sheet's middle plane, as that lies about the atom. The solid metal is hcp Ru.", "empty_sheet": {"cell": "Ti16S32", "unstrained_lattice_constant_A": 3.411, "faces_are_alike": true, "widest_straight_channel_radius_to_the_nuclei_A": 1.14, "cell_moment_muB": {"r²SCAN+rVV10": 0.0, "HSE06+rVV10": 0.0, "rev-vdW-DF2": 0.0, "RPBE": 0.0}, "work_function_of_the_upper_face_eV": 5.98}, "free_atom_moment_muB": {"r²SCAN+rVV10": 4.0, "HSE06+rVV10": 4.0, "rev-vdW-DF2": 4.0, "RPBE": 4.0}, "outcome": "In r²SCAN+rVV10 the cell's moment is 2 μB at the upper landing and 0 at the top, so the barrier assumes that the spin changes freely on the way.", "energies": {"barrier_from_above_eV": {"r²SCAN+rVV10": 1.63, "HSE06+rVV10": 1.64, "rev-vdW-DF2": 1.26, "RPBE": 1.33}, "binding_energy_eV": {"r²SCAN+rVV10": 5.09, "HSE06+rVV10": 4.58, "rev-vdW-DF2": 5.76, "RPBE": 4.65}, "top_over_the_free_atom_eV": {"r²SCAN+rVV10": -3.33, "HSE06+rVV10": -2.86, "rev-vdW-DF2": -4.16, "RPBE": -3.07}, "top_over_the_deepest_minimum_eV": {"r²SCAN+rVV10": 1.76, "HSE06+rVV10": 1.72, "rev-vdW-DF2": 1.6, "RPBE": 1.58}, "deepest_minimum_over_the_solid_metal_eV": {"r²SCAN+rVV10": 1.59}, "top_over_the_solid_metal_eV": {"r²SCAN+rVV10": 3.34}}, "agreement": {"barrier_from_above": "The 4 functionals span 0.38 eV (23% of r²SCAN+rVV10's value), and agree on the sign.", "binding_energy": "The 4 functionals span 1.18 eV (23% of r²SCAN+rVV10's value), and agree on the sign.", "top_over_the_free_atom": "The 4 functionals span 1.30 eV (39% of r²SCAN+rVV10's value), and agree on the sign."}, "rates": {"about": "log₁₀ of the passages a second of an atom at the upper landing, by Arrhenius's law with an assumed, and not calculated, attempt frequency of 10¹³ per second. It leaves out getting away on the far side, and the atom's leaving by easier ways.", "at_100_C": {"r²SCAN+rVV10": -9.0, "HSE06+rVV10": -9.1, "rev-vdW-DF2": -4.0, "RPBE": -5.0, "spread_in_decades": 5.1}, "at_400_C": {"r²SCAN+rVV10": 0.8, "HSE06+rVV10": 0.7, "rev-vdW-DF2": 3.6, "RPBE": 3.0, "spread_in_decades": 2.8}}, "landing_from_above": {"height_A": 2.04, "nearest_neighbours_A": {"S": [2.25, 2.25, 2.25], "Ti": [2.77, 2.77, 2.77]}, "guest_hirshfeld_moment_muB": 1.4, "guest_bader_charge_e": 0.35, "largest_move_of_a_sheet_atom_A": 0.23, "cell_moment_muB": {"r²SCAN+rVV10": 2.0, "HSE06+rVV10": 2.0, "rev-vdW-DF2": 1.94, "RPBE": 2.0}, "work_function_of_the_upper_face_eV": 5.5}, "deepest_minimum": {"height_A": 0.94, "nearest_neighbours_A": {"S": [2.27, 2.27, 2.32, 2.5], "Ti": [2.31, 2.82, 2.83]}, "guest_hirshfeld_moment_muB": 0.0, "guest_bader_charge_e": 0.27, "sheet_bonds_opened": ["S–Ti from 2.45 to 3.79 Å", "S–Ti from 2.39 to 3.79 Å"], "largest_move_of_a_sheet_atom_A": 1.17, "cell_moment_muB": {"r²SCAN+rVV10": 0.0, "HSE06+rVV10": 0.0, "rev-vdW-DF2": 0.0, "RPBE": 0.0}, "work_function_of_the_upper_face_eV": 5.78}, "top_of_the_path": {"height_A": -0.43, "nearest_neighbours_A": {"S": [2.26, 2.47, 2.49, 2.49, 2.63], "Ti": [2.43, 2.46, 2.87, 2.87]}, "guest_hirshfeld_moment_muB": 0.39, "guest_bader_charge_e": 0.23, "sheet_bonds_opened": ["S–Ti from 2.42 to 3.44 Å", "S–Ti from 2.45 to 3.67 Å", "S–Ti from 2.42 to 3.75 Å"], "largest_move_of_a_sheet_atom_A": 0.92, "cell_moment_muB": {"r²SCAN+rVV10": 0.0, "HSE06+rVV10": 0.0, "rev-vdW-DF2": 0.0, "RPBE": 0.0}, "work_function_of_the_upper_face_eV": 5.71, "energy_of_bending_the_sheet_alone_eV": 3.95}, "path": {"about": "From above to below, in r²SCAN+rVV10, without the finer mesh. Energies count from the landing from above, and the images' include the smearing's entropy.", "steps": [{"minimum_eV": 0.0, "height_A": 2.04, "nearest_neighbours_A": {"S": [2.25, 2.25, 2.25], "Ti": [2.77, 2.77, 2.77]}}, {"hop": "climbed", "top_eV": 0.64, "images_height_A": [2.04, 1.92, 1.64, 1.47, 1.14], "images_eV": [0.0, 0.11, 0.63, 0.6, 0.3], "images_cell_moment_muB": [2.0, 2.0, 2.0, 2.1, 0.0]}, {"minimum_eV": 0.3, "height_A": 1.14, "nearest_neighbours_A": {"S": [2.22, 2.23, 2.23, 2.32], "Ti": [2.63, 2.64, 2.68]}}, {"hop": "climbed", "top_eV": 0.58, "images_height_A": [1.14, 1.07, 1.01, 0.99, 0.94], "images_eV": [0.3, 0.58, 0.39, 0.02, -0.12], "images_cell_moment_muB": [0, 0, 0, 0, 0]}, {"minimum_eV": -0.12, "height_A": 0.94, "nearest_neighbours_A": {"S": [2.27, 2.27, 2.32, 2.5], "Ti": [2.31, 2.82, 2.83]}}, {"hop": "a copy of another by symmetry", "top_eV": 1.63, "images_height_A": [0.94, 1.13, 1.02, 1.14, 0.98, 0.38, 0.05, -0.42, -0.46], "images_eV": [-0.12, 0.45, 0.34, 0.43, 0.46, 1.47, 1.38, 1.63, 1.54], "images_cell_moment_muB": [0.0, 0.0, 0.0, 0.0, 0.0, 0.0, 0.0, 0.0, 2.0], "its_dips_relaxed": [{"minimum_eV": 1.34, "height_A": 0.11, "nearest_neighbours_A": {"S": [2.34, 2.39, 2.41, 2.48], "Ti": [2.37, 2.37, 2.65, 3.1]}}, {"minimum_eV": -0.13, "height_A": 0.95, "nearest_neighbours_A": {"S": [2.27, 2.27, 2.32, 2.5], "Ti": [2.31, 2.82, 2.83]}}]}, {"minimum_eV": 1.54, "height_A": -0.46, "nearest_neighbours_A": {"S": [2.25, 2.41, 2.41, 2.41, 2.52], "Ti": [2.55, 2.62, 2.78, 3.05]}}, {"hop": "climbed", "top_eV": 1.64, "images_height_A": [-0.46, -0.43, -0.55, -0.95, -1.03, -1.14], "images_eV": [1.56, 1.64, 1.5, 0.58, 0.51, 0.3], "images_cell_moment_muB": [2.0, 0.0, 0.0, 0.0, 0.0, 0.0]}, {"minimum_eV": 0.3, "height_A": -1.14, "nearest_neighbours_A": {"S": [2.22, 2.23, 2.23, 2.32], "Ti": [2.63, 2.64, 2.68]}}, {"hop": "a copy of another by symmetry", "top_eV": 0.64, "images_height_A": [-1.14, -1.47, -1.64, -1.92, -2.04], "images_eV": [0.3, 0.6, 0.63, 0.11, 0.0], "images_cell_moment_muB": [0.0, 2.1, 2.0, 2.0, 2.0]}, {"minimum_eV": 0.0, "height_A": -2.04, "nearest_neighbours_A": {"S": [2.25, 2.25, 2.25], "Ti": [2.77, 2.77, 2.77]}}], "higher_paths_tops_eV": [1.85]}, "structures": {"about": "Cartesian positions in Å, from r²SCAN+rVV10, of the guest and of 24 of the sheet's atoms about its way.", "cell": [[13.645, 0.0, 0.0], [-6.822, 11.817, 0.0], [0.0, 0.0, 17.0]], "empty": ["Ti -0.84 1.50 0.00", "S 0.86 0.50 1.41", "S -0.86 -0.50 -1.41", "S -0.86 3.44 1.41", "S -2.55 2.47 -1.41", "Ti 0.84 -1.50 0.00", "S 2.55 -2.47 1.41", "S 0.86 -3.44 -1.41", "Ti 2.54 1.45 0.00", "S 4.26 0.49 1.41", "S 2.56 -0.49 -1.41", "Ti 0.87 4.46 0.00", "S 2.56 3.45 1.41", "S 0.85 2.45 -1.41", "Ti 4.28 -1.45 0.00", "S 4.27 2.47 -1.41", "S -4.27 -2.47 1.41", "Ti -4.28 1.45 0.00", "S -2.56 0.49 1.41", "S -4.26 -0.49 -1.41", "Ti -0.87 -4.46 0.00", "Ti -2.54 -1.45 0.00", "S -0.85 -2.45 1.41", "S -2.56 -3.45 -1.41"], "landing_from_above": ["Ru -0.85 -0.49 2.14", "Ti -0.85 1.44 0.15", "S 1.02 0.59 1.52", "S -0.85 -0.49 -1.32", "S -0.85 3.47 1.44", "S -2.51 2.44 -1.38", "Ti 0.81 -1.46 0.15", "S 2.58 -2.48 1.44", "S 0.86 -3.39 -1.38", "Ti 2.59 1.50 -0.12", "S 4.28 0.51 1.36", "S 2.52 -0.52 -1.38", "Ti 0.85 4.43 -0.02", "S 2.59 3.46 1.36", "S 0.80 2.44 -1.38", "Ti 4.26 -1.47 -0.02", "S 4.26 2.46 -1.48", "S -4.28 -2.48 1.44", "Ti -4.30 1.49 -0.13", "S -2.73 0.59 1.52", "S -4.22 -0.52 -1.38", "Ti -0.85 -4.48 -0.13", "Ti -2.52 -1.45 0.15", "S -0.85 -2.65 1.52", "S -2.57 -3.39 -1.38"], "deepest_minimum": ["Ru 0.17 -1.09 0.84", "Ti -0.82 1.49 0.22", "S 0.97 0.87 1.68", "S -0.85 -0.50 -1.16", "S -0.86 3.57 1.52", "S -2.56 2.43 -1.28", "Ti 1.36 -1.77 -1.01", "S 2.33 -2.33 1.04", "S 0.77 -3.83 -1.77", "Ti 2.51 1.48 -0.05", "S 4.24 0.45 1.37", "S 2.84 -0.23 -1.77", "Ti 0.85 4.47 0.01", "S 2.54 3.48 1.39", "S 0.78 2.44 -1.35", "Ti 4.42 -1.38 -0.10", "S 4.30 2.51 -1.36", "S -4.37 -2.52 1.52", "Ti -4.25 1.47 0.17", "S -2.59 0.51 1.60", "S -4.24 -0.47 -1.28", "Ti -0.87 -4.39 -0.05", "Ti -2.55 -1.51 0.22", "S -1.13 -2.75 1.68", "S -2.57 -3.37 -1.35"], "top_of_the_path": ["Ru -0.01 0.08 -0.47", "Ti -1.13 2.25 -0.16", "S 1.01 0.35 1.76", "S -1.13 -0.78 -2.23", "S -0.92 3.70 1.50", "S -2.71 2.75 -1.67", "Ti 1.00 -1.82 0.68", "S 2.83 -2.64 1.76", "S 0.88 -3.39 -1.13", "Ti 2.43 1.38 0.28", "S 4.36 0.45 1.51", "S 2.29 -0.59 -1.15", "Ti 0.94 4.59 0.09", "S 2.52 3.48 1.50", "S 0.85 2.41 -1.34", "Ti 4.34 -1.49 0.11", "S 4.18 2.39 -1.31", "S -4.18 -2.41 1.21", "Ti -4.38 1.53 -0.30", "S -2.08 0.42 0.87", "S -4.30 -0.48 -1.63", "Ti -0.86 -4.51 0.13", "Ti -2.39 -1.54 -0.47", "S -1.05 -2.58 1.49", "S -2.47 -3.69 -1.52"]}, "run_times": ["relaxation with r²SCAN+rVV10 in our DFT code (3 atoms): 6 s on 8 vCPUs (AMD EPYC).", "starting structures, relaxed by the learned potential PET-MAD-S 1.6 (48 atoms): 31 s on 4 vCPUs (AMD EPYC).", "r²SCAN+rVV10 relaxations in our DFT code, with searches for lower electronic states, 20 runs (48 to 49 atoms): 81 to 423 s each on 16 vCPUs (AMD EPYC).", "a search for resting places and paths, by the learned potential PET-MAD-S 1.6 (49 atoms): 1,123 s on 8 vCPUs (AMD EPYC).", "r²SCAN+rVV10 climbing elastic band in our DFT code, with a search for lower electronic states at its top, 8 runs (49 atoms): 262 to 1,781 s each on 16 vCPUs (AMD EPYC).", "single points in our DFT code, with searches for lower electronic states, by r²SCAN+rVV10, rev-vdW-DF2, RPBE, 5 runs (1 to 49 atoms): 30 to 407 s each on 16 vCPUs (AMD EPYC).", "HSE06+rVV10 single point in our DFT code, started from r²SCAN+rVV10's, with searches for lower electronic states, 5 runs (1 to 49 atoms): 26 to 46 s each on one H200.", "single points in our DFT code, with searches for lower electronic states, by r²SCAN+rVV10 (48 atoms): 89 s on 16 vCPUs (AMD EPYC).", "r²SCAN+rVV10 relaxation of the solid metal in our DFT code (2 atoms): 10 s on 8 vCPUs (AMD EPYC)."]}